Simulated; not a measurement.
{"formula": "Ir2ZrAl", "space_group": "P4/mmm", "property": "plasma frequency and Fermi velocity", "method": {"name": "r²SCAN", "program": "The DFT code and BoltzTraP2 26.3.1", "known_error": "In our tests on 28 metals, its plasma frequencies missed the measured ones by 13% in the median and were mostly too high, most of all in the magnets Fe and FeSn, at 1.7 and 2.6 times the measured."}, "notes": ["BoltzTraP2 interpolated the bands from 300 irreducible k-points. The sums over the Fermi surface are at 300 K, without spin–orbit coupling. The plasma frequency is Drude's, unscreened. All electrons are taken to have one mean free path λ, which isn't calculated. Correlations that make electrons heavier are left out."], "caution": "The crystal's structure or ground state is in some doubt; see the notes after the results.", "structure": {"cell": {"a": 3.004, "c": 6.879}, "sites": [["Ir", "2g", 0, 0, 0.2786], ["Zr", "1c", 0.5, 0.5, 0], ["Al", "1d", 0.5, 0.5, 0.5]], "relaxed_in": "r²SCAN", "starting_structure": "a calculated one from the Alexandria database"}, "values": {"plasma_frequency_eV": 6.25, "rms_fermi_velocity_1e5_m_per_s": 7.74, "resistivity_times_mean_free_path_1e-16_ohm_m2": 10.6, "lowest_plasma_frequency_eV": 5.98, "highest_plasma_frequency_eV": 6.77, "resistivity_times_mean_free_path_along_best_axis_1e-16_ohm_m2": 8.92, "resistivity_times_mean_free_path_along_worst_axis_1e-16_ohm_m2": 11.7}, "ground_state": {"method": "r²SCAN", "program": "dft", "energy_above_hull_meV_per_atom": 39, "magnetic_order": "none"}, "notes_on_the_results": {"notes": ["The plasma frequency is 5.98 eV in the ab plane and 6.77 along c, with a root mean square of 6.25. On their own k-mesh, these sums have 0.39 states per eV and atom at the Fermi level.", "The resistivity times λ is 11.7 × 10⁻¹⁶ Ω m² in the ab plane and 8.92 along c, with a harmonic mean of 10.6.", "The remaining notes are on the crystal's structure and ground state.", "Another structure of this formula, one from Alexandria in space group I4/mmm, lies 28 meV per atom below the crystal."]}, "run_times": {"this_property": ["r²SCAN single point with band energies, 3 runs (4 atoms, 648 k-points): from 8 s (bands at 126 k-points) to 10 s (bands at 300 k-points) on 4 vCPUs (AMD EPYC), summing to 27 s.", "BoltzTraP2, band interpolation and Boltzmann transport, 2 runs (4 atoms, 6 bands): 10 s (300 irreducible k-points) and 12 s (126 irreducible k-points) on 4 vCPUs (Intel Xeon).", "Together these used 3.3 vCPU-minutes."]}}